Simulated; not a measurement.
{"formula": "BaRhGa2", "space_group": "Pmmn", "property": "orbital make-up of the electronic states", "method": {"name": "r²SCAN, with Löwdin's projections of the states", "program": "our DFT code", "known_error": "In our tests on 61 crystals, our DFT code and VASP agreed within 0.05 eV on a centre and 1 point on a share nine times in ten, but another choice of orbitals often changes a share by 10 to 60% of itself, and typically moves a centre by 0.1 eV, or by 0.3 for an early metal's d and 0.7 for a metal's p."}, "notes": ["Our DFT code projects the states on free atoms' orbitals, made orthogonal by Löwdin's method, and our own script averages over energy, so counts and shares are approximate.", "A shell's centre is the mean energy of the middle 80% of its filled states, over all its element's atoms, and its marks are the means around their 10% and 90% points. Its count includes its share of the bonds, so a formally empty shell has one too.", "Energies are from the Fermi level, and states are counted down to −12 eV, or −17 for Ba 5p, Ga 4s and Ga 4p. A shell may have gaps between its marks, so its centre is a mean and needn't be a level. Weight in a distant band can pull a mark far out, and the centre too.", "Densities of states are of both spins, and are converged to about 5%, except beside narrow peaks and in dips. Those at the Fermi level are averaged over about 0.1 eV, so beside a steep edge they take in its tail.", "The rest of the states lies in shells that aren't named, such as most elements' outer s, or in no orbital, as between the atoms. Most metals' empty p shells aren't projected on, so their neighbours' counts and shares take in part of that weight.", "The empty d shell of Ba is projected on for the shares, and not for the counts.", "The d shell of Ba is wide enough to take in part of the neighbours' states, so its weight at the Fermi level can be too high.", "These states are calculated without spin–orbit coupling, which would split Ba 5p."], "caution": "The crystal's structure or ground state is in some doubt; see the notes after the results.", "values": {"filled_shells": {"Ba 5p": {"electrons_per_atom": 5.9, "centre_eV": -13.79, "lower_mark_eV": -14.1, "upper_mark_eV": -13.3}, "Rh 4d": {"electrons_per_atom": 8.5, "centre_eV": -2.31, "lower_mark_eV": -4.1, "upper_mark_eV": -1.1}, "Ga 4s": {"electrons_per_atom": 1.2, "centre_eV": -6.41, "lower_mark_eV": -8.9, "upper_mark_eV": -1.8}, "Ga 4p": {"electrons_per_atom": 2.3, "centre_eV": -2.88, "lower_mark_eV": -8.0, "upper_mark_eV": -0.4}}, "states_at_the_fermi_level_per_eV_per_atom": 0.63, "mean_states_per_eV_per_atom_in_ranges_from_the_fermi_level": {"−1.5 to 0 eV": 0.59, "−0.3 to 0 eV": 0.67, "0 to 0.3 eV": 0.63, "0 to 1.5 eV": 0.53}, "shares_at_the_fermi_level_percent": {"Ga 4p": 38, "Ba 5d": 29, "Rh 4d": 22, "Ga 4s": 4, "the rest": 7}, "states_at_the_fermi_level_per_eV_per_atom_of_its_element": {"Ba 5d": 0.73, "Rh 4d": 0.55, "Ga 4s": 0.048, "Ga 4p": 0.48}}, "structure": {"origin_choice": 2, "cell": {"a": 4.21, "b": 6.991, "c": 6.43}, "sites": [["Ba", "2a", 0.25, 0.25, 0.1016], ["Rh", "2b", 0.25, 0.75, 0.3777], ["Ga", "4e", 0.25, 0.0464, 0.6135]], "relaxed_in": "r²SCAN", "starting_structure": "a calculated one from the Alexandria database"}, "ground_state": {"method": "r²SCAN", "program": "our DFT code", "energy_above_hull_meV_per_atom": 76, "magnetic_order": "none"}, "notes_on_the_results": {"notes": ["Within 1.5 eV of the Fermi level the density of states, per eV and atom and averaged over about 0.1 eV, is highest (0.77) at +0.40 eV. Within 1.5 eV of the Fermi level it is lowest (0.36) at +1.35 eV.", "The remaining notes are on the crystal's structure and ground state.", "Another structure of this formula, one built by analogy with a form of BaRhIn₂, in space group Cmcm, lies 20 meV per atom below the crystal."]}, "run_times": {"this_property": ["Our DFT code, r²SCAN single point with density of states, 2 runs (8 atoms, 270 k-points, 1,600-point k-mesh for the density of states): 24 to 40 s each on 16 vCPUs (Intel Xeon).", "Of these, the runs added for the analysis of the shells (methods run: r²SCAN) used 11 vCPU-minutes.", "Of these, the runs added for the analysis of the Fermi level (methods run: r²SCAN) used 6.4 vCPU-minutes.", "A calculation may also rest on runs that weren't added for it."]}}